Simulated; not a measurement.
{"material": "amorphous SiO₂/largely crystalline HfO₂ with an oxide layer of Tc", "family": "dipole layers between amorphous silica and largely crystalline hafnia", "design": {"dopant": "Tc", "codopant": null, "share": 50}, "added_cations_1e14_per_cm2": {"Tc": 7.26}, "method": "Learned potentials made this structure. NEP89 quenched the two films, and PET-MAD relaxed them, and then, with every mass set to 25 u, melted the middle of the stack at 5000 K, held it at 3200 K for 4.5 ps, cooled it to 1400 K in 9 ps and then to 100 K, and relaxed it. r²SCAN at 500 eV (PAW, Γ point, dipole correction) then relaxed it for up to 12 steps, towards 0.12 eV/Å. Atoms tagged 0 stayed where the potentials put them, and those tagged 2 moved as one body. The undoped stacks' and crystalline oxides' values were calculated beforehand in the DFT code, with the same PAW files. A threshold shift is the vacuum step of a blank, which is the same stack with a layer of HfO₂, less this stack's. In trials with Tc alone, no chain of bonds joined the silica to the hafnia in 8 of 11 cells. The shift of such a cell is that of two separate faces with the oxide between them, and not of a bonded gate stack.", "check_against_measurements": "This method missed its check: for six elements, differences between mean shifts were 0.32 V off, where 0.25 was allowed and predicting no change gives 0.44. That supports a large change's direction, and not its size. The other quantities are unchecked. No measured shift was compared for Tc.", "limits": "There is no silicon channel, gate metal or fixed charge, and the layer was put at the interface by hand. The potentials have no explicit long-range electrostatics. PET-MAD's energies favour large dipoles more than r²SCAN's do, so it probably exaggerates differences between layers. The slab's free faces can set its gap. The melt's height is fixed by an assumed volume for each oxide, which the added thickness mostly repeats.", "note": "This is one small glass. Its step scatters from glass to glass by 0.6 to 1.2 V, depending on the layer, so only the mean of many is a prediction. A state's shares are as the DFT code divides it among the atoms, and another division would give other shares.", "zero_of_the_shifts": "The blank only adds HfO₂ to HfO₂, which should shift nothing, yet its vacuum step lies 0.26 ± 0.05 V from that of the stack with no layer, for an unknown cause. So the zero of these shifts is unsure by about that much, and those from the blank were mostly more negative than the measured ones.", "r2SCAN": {"vacuum_step_hafnia_less_silica_eV": -2.454, "slab_gap_eV": 0.975, "highest_filled_state_shares": {"O": 0.96, "Si": 0.04, "Hf": 0.0, "Tc": 0.0}, "lowest_empty_state_shares": {"O": 0.49, "Si": 0.0, "Hf": 0.02, "Tc": 0.49}, "threshold_shift_V": 1.102, "largest_force_left_eV_per_angstrom": 3.357, "dopants": {"Tc": {"effective_coordination_number": 3.83, "oxygen_bond_angstrom": 1.718, "share_of_its_oxygens_on_Si": 0.0, "share_of_its_oxygens_on_Hf": 0.44}}, "Si_O_Si_bridges": 48, "oxygens_on_one_Si": 0, "O_O_bonds": 0}, "structure_from_the_learned_potentials": {"cell_angstrom": [10.5, 10.5, 32.0], "elements": "O O O O Si O O Si O Si O Si O O O O O Si Si O O Si Si Si O Si O O O Si O O O Si Si O O O Si O Si O O Si O Si O O Si O O O O O Si O O O O O O Si O Si Si O O O Si O O Si O O Hf O O O O O Hf O Hf Hf O O O Hf Hf O Hf Hf O O Hf Hf O O O O O O O O O Hf O O Hf Hf O O O O O O O Hf O O O Hf Hf Hf O Hf Hf O O O Hf O O O Hf O O O Hf O Hf O Hf O O Tc O O O O O Tc O O O Tc O O O O Tc Tc O O Tc O O O O O O Tc O O O O Tc O O O", "tags": "111010101100111010101010011111110101000001110000000000011001110011110001112212122212112122222111111122121221212212112121112111222212211221112122111111111111111111111111111111111111", "positions_angstrom": [[2.408, 5.826, 11.327], [7.691, 8.382, 9.442], [9.854, 2.45, 11.877], [5.884, 2.443, 5.381], [0.73, 1.756, 11.374], [0.564, 1.267, 5.296], [7.223, 1.772, 11.841], [8.22, 1.629, 8.181], [8.692, 6.025, 9.315], [3.65, 5.334, 10.391], [4.979, 0.571, 7.146], [3.121, 4.092, 7.563], [6.536, 9.684, 11.496], [0.479, 9.394, 9.585], [0.911, 8.03, 11.796], [8.508, 2.124, 5.141], [9.096, 9.342, 11.455], [9.2, 8.319, 5.758], [1.421, 8.283, 8.873], [8.0, 7.351, 5.152], [5.769, 0.948, 9.71], [5.835, 0.018, 8.399], [7.713, 8.601, 11.06], [1.862, 1.843, 8.658], [3.276, 1.653, 5.512], [4.316, 7.809, 8.954], [8.488, 2.116, 9.665], [3.146, 4.96, 8.904], [10.192, 5.722, 11.48], [1.0, 6.573, 11.057], [8.069, 4.272, 11.195], [0.922, 6.848, 9.448], [7.012, 6.582, 7.429], [8.652, 5.76, 10.928], [3.934, 6.487, 6.05], [2.935, 8.521, 9.402], [9.583, 1.3, 7.378], [5.411, 6.386, 5.356], [4.66, 1.943, 6.33], [0.157, 7.94, 5.109], [6.974, 6.236, 5.828], [0.776, 0.208, 11.857], [3.207, 1.875, 9.595], [8.398, 2.681, 11.177], [1.915, 0.639, 7.566], [9.534, 1.0, 5.774], [1.792, 3.168, 7.695], [2.84, 7.321, 5.191], [8.152, 7.243, 8.389], [7.395, 0.229, 7.993], [2.162, 9.77, 5.305], [4.149, 7.168, 7.492], [7.429, 4.682, 5.509], [3.195, 5.057, 6.276], [1.643, 8.293, 5.688], [4.627, 1.375, 11.856], [4.645, 6.63, 10.071], [9.048, 9.944, 5.507], [7.467, 2.858, 7.423], [7.83, 7.035, 11.591], [4.188, 3.929, 11.025], [6.059, 0.77, 11.296], [4.41, 3.12, 7.42], [1.981, 0.748, 5.921], [3.578, 2.4, 11.113], [0.673, 1.808, 9.737], [5.362, 9.023, 8.759], [2.121, 2.445, 11.871], [7.337, 3.072, 5.815], [9.196, 7.953, 7.361], [1.437, 8.235, 7.285], [0.188, 9.366, 11.202], [0.71, 2.94, 16.896], [5.787, 6.065, 21.109], [2.172, 0.462, 26.463], [0.42, 6.86, 26.888], [5.15, 2.987, 18.068], [2.176, 9.708, 24.879], [6.083, 4.961, 12.872], [5.673, 9.716, 24.876], [9.171, 0.463, 26.461], [5.673, 7.189, 25.076], [9.249, 9.428, 22.582], [5.672, 0.466, 26.46], [6.123, 8.218, 18.654], [7.24, 6.061, 23.399], [5.672, 1.939, 25.07], [7.602, 0.895, 20.574], [7.423, 8.302, 25.359], [7.423, 4.42, 26.833], [5.672, 5.715, 26.464], [0.424, 3.048, 25.361], [3.924, 4.419, 26.836], [2.59, 5.443, 20.916], [9.408, 5.609, 22.816], [4.708, 9.43, 19.444], [5.984, 0.532, 18.92], [6.328, 3.74, 22.41], [5.817, 8.765, 21.027], [1.74, 8.137, 21.176], [0.422, 4.418, 26.833], [9.173, 7.184, 25.067], [0.443, 8.59, 23.324], [7.426, 6.862, 26.886], [7.374, 8.959, 23.246], [7.423, 3.052, 25.359], [2.172, 7.181, 25.073], [2.235, 7.703, 16.416], [3.921, 8.3, 25.363], [2.183, 4.294, 22.751], [7.423, 9.67, 26.834], [0.421, 9.668, 26.83], [4.139, 5.639, 23.15], [2.172, 1.931, 25.072], [3.777, 3.108, 23.259], [3.918, 8.433, 23.208], [3.92, 6.861, 26.891], [5.84, 4.376, 19.641], [9.174, 1.934, 25.072], [0.499, 3.156, 23.319], [8.72, 0.978, 22.262], [3.908, 1.826, 21.648], [3.922, 3.052, 25.361], [7.522, 7.626, 20.228], [3.716, 9.791, 17.612], [2.262, 9.62, 22.731], [2.172, 5.712, 26.465], [5.672, 4.467, 24.878], [3.922, 1.611, 26.887], [3.924, 9.669, 26.836], [0.057, 2.073, 21.671], [7.421, 1.613, 26.885], [9.17, 9.712, 24.876], [7.373, 2.228, 16.808], [5.451, 9.725, 22.786], [9.173, 4.461, 24.875], [0.422, 1.609, 26.891], [0.784, 5.793, 22.897], [6.849, 6.958, 17.209], [9.595, 10.279, 16.768], [9.172, 5.714, 26.459], [3.482, 10.301, 20.839], [0.423, 8.297, 25.358], [2.175, 4.46, 24.88], [5.86, 5.527, 18.109], [5.791, 5.315, 22.761], [0.452, 3.727, 19.624], [0.846, 6.624, 19.067], [2.447, 1.821, 18.7], [8.332, 7.111, 18.545], [8.965, 7.278, 21.776], [5.653, 6.032, 14.096], [4.02, 5.77, 14.472], [5.83, 7.618, 13.522], [7.795, 5.188, 20.144], [5.901, 1.624, 17.33], [5.924, 0.971, 21.709], [5.056, 7.749, 16.234], [6.796, 10.201, 16.536], [8.372, 9.514, 20.556], [2.153, 6.898, 20.068], [3.583, 8.679, 16.23], [9.42, 4.034, 21.534], [2.013, 2.615, 21.44], [1.598, 3.231, 18.29], [9.349, 1.913, 19.938], [7.223, 2.857, 19.706], [8.25, 7.964, 15.842], [3.51, 7.584, 19.215], [6.732, 5.736, 15.504], [4.441, 3.398, 20.562], [8.311, 9.716, 15.832], [8.471, 10.293, 14.261], [9.067, 4.275, 18.033], [0.66, 0.22, 22.032], [3.447, 9.516, 14.792], [8.896, 3.812, 19.61], [3.758, 0.479, 23.212], [2.686, 4.498, 18.018], [4.904, 1.348, 16.023]]}, "structure_after_r2SCAN": {"cell_angstrom": [10.5, 10.5, 32.0], "elements": "O O O O Si O O Si O Si O Si O O O O O Si Si O O Si Si Si O Si O O O Si O O O Si Si O O O Si O Si O O Si O Si O O Si O O O O O Si O O O O O O Si O Si Si O O O Si O O Si O O Hf O O O O O Hf O Hf Hf O O O Hf Hf O Hf Hf O O Hf Hf O O O O O O O O O Hf O O Hf Hf O O O O O O O Hf O O O Hf Hf Hf O Hf Hf O O O Hf O O O Hf O O O Hf O Hf O Hf O O Tc O O O O O Tc O O O Tc O O O O Tc Tc O O Tc O O O O O O Tc O O O O Tc O O O", "tags": "111010101100111010101010011111110101000001110000000000011001110011110001112212122212112122222111111122121221212212112121112111222212211221112122111111111111111111111111111111111111", "positions_angstrom": [[2.39, 5.824, 11.331], [7.702, 8.39, 9.444], [9.844, 2.455, 11.87], [5.884, 2.443, 5.381], [0.722, 1.757, 11.373], [0.564, 1.267, 5.296], [7.21, 1.786, 11.841], [8.22, 1.629, 8.181], [8.678, 6.03, 9.333], [3.632, 5.339, 10.385], [4.979, 0.571, 7.146], [3.121, 4.092, 7.563], [6.535, 9.691, 11.508], [0.466, 9.398, 9.586], [0.918, 8.043, 11.796], [8.508, 2.124, 5.141], [9.096, 9.331, 11.486], [9.2, 8.319, 5.758], [1.416, 8.292, 8.869], [8.0, 7.351, 5.152], [5.77, 0.952, 9.712], [5.835, 0.018, 8.399], [7.712, 8.608, 11.055], [1.862, 1.843, 8.658], [3.276, 1.653, 5.512], [4.308, 7.813, 8.951], [8.479, 2.136, 9.665], [3.123, 4.955, 8.91], [10.171, 5.751, 11.489], [0.988, 6.585, 11.055], [8.039, 4.289, 11.237], [0.912, 6.858, 9.449], [7.012, 6.582, 7.429], [8.631, 5.776, 10.944], [3.934, 6.487, 6.05], [2.929, 8.526, 9.408], [9.583, 1.3, 7.378], [5.411, 6.386, 5.356], [4.66, 1.943, 6.33], [0.157, 7.94, 5.109], [6.974, 6.236, 5.828], [0.766, 0.212, 11.872], [3.206, 1.884, 9.601], [8.387, 2.696, 11.174], [1.915, 0.639, 7.566], [9.534, 1.0, 5.774], [1.792, 3.168, 7.695], [2.84, 7.321, 5.191], [8.152, 7.243, 8.389], [7.395, 0.229, 7.993], [2.162, 9.77, 5.305], [4.149, 7.168, 7.492], [7.429, 4.682, 5.509], [3.195, 5.057, 6.276], [1.643, 8.293, 5.688], [4.615, 1.374, 11.857], [4.631, 6.629, 10.07], [9.048, 9.944, 5.507], [7.467, 2.858, 7.423], [7.783, 7.042, 11.606], [4.181, 3.94, 11.044], [6.05, 0.775, 11.294], [4.41, 3.12, 7.42], [1.981, 0.748, 5.921], [3.568, 2.407, 11.114], [0.675, 1.8, 9.742], [5.36, 9.024, 8.769], [2.112, 2.449, 11.879], [7.337, 3.072, 5.815], [9.196, 7.953, 7.361], [1.437, 8.235, 7.285], [0.185, 9.372, 11.199], [0.181, 5.419, 17.31], [4.756, 7.428, 21.557], [0.301, 2.388, 27.097], [-1.452, 8.787, 27.521], [3.414, 4.638, 18.584], [0.304, 11.635, 25.512], [6.232, 5.539, 14.545], [3.802, 11.642, 25.509], [7.3, 2.389, 27.095], [3.801, 9.115, 25.71], [7.415, 11.476, 23.323], [3.801, 2.392, 27.093], [4.567, 10.22, 19.333], [5.357, 7.946, 23.968], [3.801, 3.865, 25.703], [5.786, 2.88, 21.23], [5.552, 10.229, 25.993], [5.552, 6.346, 27.466], [3.801, 7.641, 27.098], [-1.448, 4.974, 25.995], [2.052, 6.346, 27.469], [0.72, 7.413, 21.66], [7.637, 7.231, 23.374], [3.018, 11.288, 20.072], [4.258, 2.424, 19.69], [5.113, 5.348, 23.622], [3.911, 10.482, 21.749], [-0.107, 10.159, 21.717], [-1.449, 6.344, 27.466], [7.302, 9.11, 25.7], [-1.416, 10.521, 23.942], [5.554, 8.789, 27.52], [5.544, 10.854, 23.869], [5.552, 4.979, 25.992], [0.301, 9.107, 25.706], [1.327, 8.938, 16.872], [2.05, 10.227, 25.996], [0.336, 6.217, 23.399], [5.551, 11.596, 27.468], [-1.45, 11.594, 27.463], [2.691, 7.468, 23.433], [0.301, 3.857, 25.705], [1.931, 5.057, 23.907], [2.026, 10.337, 23.852], [2.049, 8.787, 27.525], [4.037, 6.135, 19.984], [7.302, 3.86, 25.705], [-1.419, 5.175, 23.907], [6.954, 2.99, 22.924], [2.126, 3.727, 22.307], [2.05, 4.978, 25.994], [5.72, 9.605, 21.082], [2.055, 11.294, 18.213], [0.387, 11.517, 23.395], [0.301, 7.638, 27.098], [3.8, 6.393, 25.511], [2.05, 3.537, 27.521], [2.052, 11.596, 27.47], [-1.763, 4.019, 22.282], [5.55, 3.539, 27.518], [7.299, 11.638, 25.51], [5.608, 4.263, 17.165], [3.607, 11.59, 23.429], [7.302, 6.387, 25.508], [-1.449, 3.536, 27.524], [-1.056, 7.725, 23.502], [5.439, 8.847, 17.998], [8.817, 11.886, 17.787], [7.301, 7.64, 27.092], [1.807, 12.304, 21.38], [-1.448, 10.224, 25.992], [0.303, 6.386, 25.513], [4.073, 7.6, 18.716], [4.257, 6.847, 23.268], [-1.103, 5.827, 19.802], [-0.628, 8.585, 19.495], [0.813, 3.716, 19.373], [6.739, 8.958, 19.528], [7.092, 8.952, 22.467], [5.302, 6.712, 15.246], [3.763, 6.119, 15.672], [5.146, 7.951, 14.178], [6.514, 6.731, 19.555], [4.471, 3.367, 17.987], [4.184, 2.804, 22.414], [3.981, 9.791, 16.695], [6.069, 12.512, 18.105], [6.533, 11.479, 21.348], [0.452, 8.863, 20.747], [2.31, 10.299, 16.751], [7.682, 5.889, 21.824], [0.227, 4.629, 22.007], [0.416, 5.311, 18.991], [7.785, 3.632, 20.477], [5.622, 4.652, 20.002], [6.85, 10.112, 16.814], [1.937, 9.38, 20.042], [6.039, 7.412, 16.698], [3.139, 5.31, 21.588], [7.304, 11.787, 17.048], [7.341, 12.588, 15.575], [7.811, 5.056, 18.12], [-1.12, 2.187, 22.704], [1.884, 11.117, 15.36], [7.473, 5.344, 19.66], [1.91, 2.403, 23.813], [1.761, 6.326, 19.465], [3.588, 2.617, 16.795]]}, "run_times": ["melt and quench of 2 cells with the learned potential PET-MAD, 64 runs (180 atoms): 2,883 to 8,793 s each on 4 vCPUs (AMD EPYC, Intel Xeon).", "r²SCAN relaxation, 114 runs (180 atoms): 167 to 1,161 s each on 16 vCPUs (AMD EPYC, Intel Xeon).", "HSE06 single point, 4 runs (180 atoms): 916 to 1,909 s each on 16 vCPUs (AMD EPYC, Intel Xeon).", "r²SCAN relaxation (180 atoms): 895 s on 16 vCPUs (AMD EPYC)."]}